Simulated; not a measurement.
{"formula": "ZrMo2", "space_group": "Fd-3m", "property": "the elastic constants, and the bulk, shear and Young's moduli", "method": {"name": "small strains, starting from the crystal as relaxed in vdW-DF3-opt2", "program": "VASP 6.6.1", "run_in": "vdW-DF3-opt2", "as_run": ["VASP strained the relaxed crystal, in vdW-DF3-opt2."], "in_general": "The cell is strained slightly along each independent direction, its atoms are relaxed, and the elastic constants are read from the stresses, in the ground state's own method and magnetic order. The moduli are Hill's means for a dense polycrystal at 0 K. They say how a perfect crystal gives at first, and nothing of when it yields or breaks. Our DFT code, VASP or ABINIT gives the forces and stresses, and our own scripts fit the constants to them. Outside our DFT code they also relax the atoms, and they correct VASP's stress for its cutoff."}, "notes": ["VASP strained the relaxed crystal, in vdW-DF3-opt2."], "structure": {"origin_choice": 2, "cell": {"a": 7.563}, "sites": [["Zr", "8a", 0.125, 0.125, 0.125], ["Mo", "16d", 0.5, 0.5, 0.5]], "relaxed_in": "vdW-DF3-opt2", "starting_structure": "a measured one from the Crystallography Open Database"}, "values": {"bulk_modulus_in_GPa": 198, "shear_modulus_in_GPa": 58, "Young's_modulus_in_GPa": 158}, "notes_on_the_results": {"notes": ["Elastic constants in GPa (atoms relaxed under strains of about 2%): C₁₁ = 264, C₁₂ = 165, C₄₄ = 64.3.", "A polycrystal, by Hill's mean: bulk modulus 198 GPa, shear modulus 57.9 GPa, Young's modulus 158 GPa, Poisson's ratio 0.37."]}, "run_times": {"this_calculation": ["The learned potential PET-OMat, finite-difference Hessian to precondition DFT's relaxation, 2 runs (6 atoms): 9 s each on 4 vCPUs (AMD EPYC).", "VASP, vdW-DF3-opt2 relaxation in a fixed cell for the elastic constants, 2 runs (6 atoms, 13×13×13 k-mesh, 3 steps): 9.7 to 10 min each on 16 vCPUs (AMD EPYC).", "Together these used 5.4 vCPU-hours."]}}